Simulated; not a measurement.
{"formula": "K2GaI3", "space_group": "Immm", "property": "electric field gradients and quadrupole couplings", "method": {"name": "r²SCAN+rVV10", "program": "dft", "known_error": "In our tests on 74 crystals, 83 quadrupole couplings of various elements lay typically 10% from the measured ones, and within 25% four times in five, though small ones can be far off."}, "notes": ["The gradients are for atoms at rest. Vzz is the tensor's principal value of largest size. A coupling is the size of eQVzz/h, for the isotope's tabulated quadrupole moment Q (Stone, IAEA, INDC(NDS)-0833, 2021). A site's number counts its element's sites in the structure's order.", "Spin–orbit coupling is left out, which can move the gradients at and beside I. In our tests it moved some heavy elements' by next to nothing, and Bi's in Bi₂Se₃ by over half.", "The remaining notes are on the crystal's structure and ground state.", "The gap of a halide in r²SCAN+rVV10 is typically 25 to 35% too narrow, by our tests."], "caution": "Some of these results are doubtful; see the notes after them.", "structure": {"cell": {"a": 4.84, "b": 6.85, "c": 14.573}, "sites": [["K", "4i", 0, 0, 0.3314], ["Ga", "2a", 0, 0, 0], ["I", "2d", 0.5, 0, 0.5], ["I", "4j", 0.5, 0, 0.1572]], "relaxed_in": "r²SCAN+rVV10", "starting_structure": "a calculated one from the Alexandria database"}, "values": {"sites": {"K": {"Vzz_1e21_V_per_m2": 0.22, "asymmetry": 0.84, "isotope": "39K", "quadrupole_coupling_size_MHz": 0.325, "highest_NQR_line_MHz": 0.18}, "Ga": {"Vzz_1e21_V_per_m2": 0.48, "asymmetry": 0.79, "isotope": "69Ga", "quadrupole_coupling_size_MHz": 1.98, "highest_NQR_line_MHz": 1.09}, "I1": {"Vzz_1e21_V_per_m2": 12.9, "asymmetry": 0.22, "Vzz_axis": "along b (towards a neighbouring Ga)", "isotope": "127I", "quadrupole_coupling_size_MHz": 214, "highest_NQR_line_MHz": 63.6}, "I2": {"Vzz_1e21_V_per_m2": -6.78, "asymmetry": 0.19, "Vzz_axis": "along b (towards a neighbouring K)", "isotope": "127I", "quadrupole_coupling_size_MHz": 113, "highest_NQR_line_MHz": 33.6}}}, "ground_state": {"method": "r²SCAN+rVV10", "program": "dft", "energy_above_hull_meV_per_atom": 76, "magnetic_order": "none"}, "notes_on_the_results": {"notes": ["By Löwdin's projections, I1's p orbital along the axis of Vzz holds 1.75 electrons, and the two across it 1.91 each on average; I2's p orbital along the axis of Vzz holds 1.91 electrons, and the two across it 1.82 each on average. These counts move charge from anions to cations, so they compare only between sites with like neighbours, and to about 0.03 electron. In our tests an imbalance of under 0.2 electron followed the gradient poorly.", "Where the asymmetry is near 1, Vzz's sign and axis say little."]}, "run_times": {"this_property": ["r²SCAN+rVV10 single point with electric field gradients (6 atoms, 160 k-points): 18 s on 4 vCPUs (Intel Xeon).", "r²SCAN+rVV10 single point (6 atoms, 160 k-points): 23 s on 4 vCPUs (Intel Xeon).", "Together these used 2.7 vCPU-minutes."]}}